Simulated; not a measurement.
{"subject": "Diffusion of one Au adatom on bare Si(100), with buckled dimers (p(2×2))", "series": ["Adatoms on bare Si(100), with buckled dimers (p(2×2)), in which the adatom changes", "Au adatoms on bare faces of compounds and semiconductors, in which the substrate changes"], "substrate": "The cell has H₁₆Si₅₆ and one adatom, in 10.87 × 10.87 Å at 90°, and is 24.7 Å high. The slab was cut from the bulk crystal, with 7 atomic layers and an H-capped back. The lowest 2 layers and their H are held. Its lattice constants are r²SCAN+rVV10's. The p(2×2) buckling stands in for the real face's closely related c(4×2). The clean slab was relaxed in each semilocal method, also from one random shake, which found nothing lower by over 0.02 eV.", "method": {"r²SCAN+rVV10": "Plane-wave PAW in the DFT code, with a cutoff of 510 eV (the middle of a smooth one), 2 × 2 k-points shifted off Γ, Gaussian smearing of 0.01 eV extrapolated to zero, and a dipole correction. Spin is collinear, with a free moment. Each site and saddle is converged to 0.03 eV/Å on DFT's own forces, and each saddle's DFT curvature along its path is negative or nearly zero, unless a doubt says otherwise. Forces had an SCF tolerance of 1e-6 eV an atom, which is looser than the default. Each energy had the default, and the program's search for lower electronic states.", "rev-vdW-DF2": "Converged in the same way in the same cell, with a cutoff of 510 eV. r²SCAN+rVV10's points didn't give its barriers, so it had a search of its own, from those paths.", "PBEsol": "Converged in the same way in the same cell, with a cutoff of 510 eV. r²SCAN+rVV10's points didn't give its barriers, so it had a search of its own, from those paths.", "HSE06+D3(BJ)": "Single points on r²SCAN+rVV10's structures, at 510 eV, with the search for lower electronic states. D3 has its published weights, under which its coefficients can jump along a path, so the barriers are HSE06's without it. Only each route's highest saddle was repeated.", "search": "The learned potential PET-MAD-S v1.6.0, corrected to this case's 475 r²SCAN+rVV10 points, proposed the structures. From 17 unlike places it found 36 sites and traced 330 paths between sites. Exchange with the surface's atoms isn't covered. Every energy here is DFT's, but which sites a saddle joins, and the stability of each point in other directions, rest on that corrected potential. Routes that stop at a minimum beneath the surface weren't sought.", "left_out": "The energies have no zero-point or thermal part, and no spin–orbit coupling. The cell is neutral, and the surface has no defects but those named."}, "known_errors": ["Against 87 measured barriers on flat faces, mostly of metals, r²SCAN+rVV10's median error is 26% (0.08 eV), more often too high than too low, which misses our mark of 20%. Between cases that share an adatom or a substrate and differ by over 0.1 eV, it has the right order in 169 of 186 pairs, with a mean error of 47% of the mean difference. The measurements have errors too, and those of different laboratories sometimes differ severalfold. Only 9 of them aren't on metals (Ge(001), Si(001), TiO2(110), graphene), and there the median error is 31% (0.09 eV), or 26% in PBEsol.", "Against 26 measured adsorption energies of metal atoms, nearly all on metals, r²SCAN+rVV10's median error is 26% (0.53 eV; always guessing the measured median gives 15%), and it binds too strongly in 21. That misses our mark of 10%.", "A harder search from other starts, begun on another potential, was made for 19 random cases of this sort (4 slower ones, on the less symmetric faces above all, had not ended, and may do worse). It changed 1 of 18 barriers by over 0.03 eV (+0.12 eV), and 3 more had a value in only one of the searches. Rearranged structures are only met by chance, and it met one over 0.1 eV below the usual search's lowest in 4 of those cases. In one its lowest site was 0.1 eV (3%) lower.", "Thicker or wider slabs of this sort weren't tried with an adatom."], "meanings": "An adsorption energy is from the clean slab and the free atom, and is negative where the atom binds. A barrier for hopping is the highest saddle on the lowest route that was found from the adatom's lowest site to a copy of it, less that site's energy. A structure counts as rearranged, and not as a site, if an atom of the slab has left its place, or if the adatom lies over 2 Å below where it would touch the slab from above (by covalent radii).", "doubts": ["Some of these results are doubtful; see the notes after them."], "energies_eV": {"adsorption energy": {"r²SCAN+rVV10": -3.75, "rev-vdW-DF2": -3.331, "PBEsol": -3.592, "HSE06+D3(BJ)": -3.392}}, "agreement_between_methods": ["The barrier for hopping spans 0.180 eV among these 4 methods, or 34% of their mean size.", "The adsorption energy spans 0.419 eV among these 4 methods, or 12% of their mean size.", "In r²SCAN+rVV10 the saddle that is given here for another direction is the lower one, so there it gives the easiest direction's barrier.", "They agree on the sign of each energy that more than one of them gives."], "rates_per_second": {"about": "At 25, 100, 250 and 400 °C, for crossing one copy of that saddle from the site that its barrier counts from, by transition-state theory with no tunnelling or recrossing. Every method takes r²SCAN+rVV10's prefactors, which treat the adatom alone, on a held slab, as a quantum harmonic oscillator. The prefactors haven't been checked against measurements, and an error of 0.1 eV in a barrier changes a rate 49-fold at 25 °C and 5.6-fold at 400 °C."}, "sites_and_saddles_in_r²SCAN+rVV10": {"lowest site": {"nearest_neighbours_A": "1 Si at 2.40, 1 Si at 2.44", "height_over_the_clean_slab's_outermost_atom_A": 0.76, "most_displaced_atom_of_the_slab": "Si, by 0.87 Å", "adatom's_Bader_charge_e": -0.5, "adatom's_Hirshfeld_moment_muB": 0.01, "cell's_moment_muB": 1.0, "highest_filled_and_lowest_empty_level_at_the_sampled_k_points_from_the_vacuum_eV": {"r²SCAN+rVV10": [-5.21, -4.74], "HSE06+D3(BJ)": [-5.33, -4.53]}, "atoms_around_the_adatom_A": "Au 0.00 0.00 0.00; Si -1.55 1.55 -0.98; Si 1.62 -1.62 -0.86; Si 0.10 -2.73 -2.28; Si 2.73 -0.10 -2.28; Si -2.81 0.03 -2.26; Si -0.03 2.81 -2.26; Si -1.39 -1.38 -3.52; Si 1.38 1.39 -3.52"}, "other site 1": {"energy_over_the_lowest_site_eV": 0.046, "nearest_neighbours_A": "1 Si at 2.40, 1 Si at 2.44", "height_over_the_clean_slab's_outermost_atom_A": 0.79, "most_displaced_atom_of_the_slab": "Si, by 0.94 Å, with its neighbours 2 Si at 2.36, 1 Au at 2.44, 1 Si at 2.48 Å", "adatom's_Bader_charge_e": -0.51, "adatom's_Hirshfeld_moment_muB": 0.01, "cell's_moment_muB": 1.0, "highest_filled_and_lowest_empty_level_at_the_sampled_k_points_from_the_vacuum_eV": {"r²SCAN+rVV10": [-5.12, -4.67]}, "atoms_around_the_adatom_A": "Au 0.00 0.00 0.00; Si -1.58 1.53 -0.97; Si 1.61 -1.61 -0.88; Si -0.06 2.70 -2.32; Si 2.76 -0.13 -2.31; Si 0.13 -2.76 -2.31; Si -2.78 0.01 -2.29; Si -1.36 -1.40 -3.54; Si 1.41 1.34 -3.57"}}, "in_the_other_searches": {"rev-vdW-DF2": {"lowest site": {"nearest_neighbours_A": "1 Si at 2.41, 1 Si at 2.46", "size_of_the_adatom's_moment_muB": 0.01}, "saddle of the easiest hop": {"nearest_neighbours_A": "1 Si at 2.45, 1 Si at 2.54, 1 Si at 2.77", "size_of_the_adatom's_moment_muB": 0.0}}, "PBEsol": {"lowest site": {"nearest_neighbours_A": "1 Si at 2.39, 1 Si at 2.43", "size_of_the_adatom's_moment_muB": 0.01}, "saddle of the easiest hop": {"nearest_neighbours_A": "1 Si at 2.26", "size_of_the_adatom's_moment_muB": 0.01}}}, "clean_surface": {"band_edges_on_a_Γ_centred_2x2_mesh_from_the_vacuum_eV": {"r²SCAN+rVV10": [-5.36, -4.98], "HSE06+D3(BJ)": [-5.52, -4.79]}, "the_same_at_the_k_points_of_the_adatom's_runs,_which_can_miss_the_edges": {"r²SCAN+rVV10": [-5.35, -4.9], "HSE06+D3(BJ)": [-5.51, -4.7]}}, "free_atom": {"moment_muB": {"r²SCAN+rVV10": 1.0, "rev-vdW-DF2": 1.0, "PBEsol": 1.0, "HSE06+D3(BJ)": 1.0}}, "notes_on_the_results": {"doubts": ["The search in r²SCAN+rVV10, rev-vdW-DF2 and PBEsol ended with a site or path that DFT hadn't converged and that might change a barrier.", "The search in r²SCAN+rVV10 and PBEsol stopped at its limit of paths or time, with rival routes untraced, so a barrier may be too high, and the direction that is called the easiest is only the easiest that was found.", "In r²SCAN+rVV10 the routes are those of an earlier round of the search. The last round's corrected potential lost one of them, or put its site or top at a point that DFT hadn't converged, within 0.1 eV.", "At the saddle of the hop in the easiest direction an atom far from the adatom has moved by 0.8 Å, so its energy probably depends on the cell's size.", "At the saddle of the hop in another direction an atom far from the adatom has moved by 0.8 Å, so its energy probably depends on the cell's size.", "In r²SCAN+rVV10 the saddle of the hop in another direction has partly filled or nearly touching levels, so the energy and moment there may depend on the cell and the k-mesh, and no polaron was sought.", "For the lowest site, saddle of the hop in the easiest direction, saddle of the hop in another direction and clean slab, the program warned in HSE06+D3(BJ) that D3's coefficients switch near this geometry, which affects the adsorption energy.", "In HSE06+D3(BJ) the saddle of the hop in another direction has partly filled or nearly touching levels, so the energy and moment there may depend on the cell and the k-mesh, and no polaron was sought."]}, "run_times": ["r²SCAN+rVV10 relaxation of a clean slab (72 atoms): 61 s on 16 vCPUs (AMD EPYC).", "search for sites and paths on the learned potential PET-MAD-S v1.6.0 (73 atoms): 238 s on 8 vCPUs (Intel Xeon).", "r²SCAN+rVV10 single points that steer the search in the DFT code, 92 runs (73 atoms): 20 to 347 s each on 16 vCPUs (AMD EPYC, AMD EPYC 9755, Intel Xeon, Intel Xeon 6975P-C, Intel Xeon Platinum 8259CL, Intel Xeon Platinum 8488C).", "search for sites and paths on the learned potential PET-MAD-S v1.6.0, corrected to the DFT points so far (73 atoms): 1,678 s on 8 vCPUs (AMD EPYC).", "search for sites and paths on the learned potential PET-MAD-S v1.6.0, corrected to the DFT points so far, 32 runs (73 atoms): 1,799 to 11,594 s each on 16 vCPUs (AMD EPYC, Intel Xeon).", "r²SCAN+rVV10 points that settle a minimum, and its search for lower states, in the DFT code, 4 runs (73 atoms): 521 to 1,144 s each on 16 vCPUs (AMD EPYC, Intel Xeon, Intel Xeon 6975P-C).", "r²SCAN+rVV10 points that settle a saddle, and its search for lower states, in the DFT code, 34 runs (73 atoms): 82 to 2,336 s each on 16 vCPUs (AMD EPYC, AMD EPYC 9755, Intel Xeon, Intel Xeon 6975P-C, Intel Xeon Platinum 8259CL).", "r²SCAN+rVV10 single points that steer the search in the DFT code, 8 runs (73 atoms): 9 to 12 s each on one H100.", "r²SCAN+rVV10 points that settle a saddle, and its search for lower states, in the DFT code, 7 runs (73 atoms): 33 to 85 s each on one H100.", "r²SCAN+rVV10 points that settle a minimum, and its search for lower states, in the DFT code (73 atoms): 127 s on one H100.", "r²SCAN+rVV10 single point of a clean slab, with the search for lower states, in the DFT code (72 atoms): 67 s on 16 vCPUs (AMD EPYC).", "r²SCAN+rVV10 states of a free atom in the DFT code (1 atoms): 33 s on 8 vCPUs (AMD EPYC).", "r²SCAN+rVV10 single point of a clean slab, for its band edges, in the DFT code (72 atoms): 7 s on one H100.", "r²SCAN+rVV10 single points for the adatom's vibrations in the DFT code, 3 runs (73 atoms): 16 to 22 s each on one H100.", "rev-vdW-DF2 relaxation of a clean slab, 2 runs (72 atoms): 26 to 85 s each on 16 vCPUs (AMD EPYC).", "rev-vdW-DF2 single point of a clean slab, with the search for lower states, in the DFT code (72 atoms): 47 s on 16 vCPUs (AMD EPYC).", "rev-vdW-DF2 states of a free atom in the DFT code (1 atoms): 26 s on 8 vCPUs (AMD EPYC).", "rev-vdW-DF2 points that settle a saddle, and its search for lower states, in the DFT code, 22 runs (73 atoms): 29 to 109 s each on one H100.", "rev-vdW-DF2 points that settle a minimum, and its search for lower states, in the DFT code, 6 runs (73 atoms): 27 to 59 s each on one H100.", "rev-vdW-DF2 single points that steer the search in the DFT code, 64 runs (73 atoms): 8 to 26 s each on one H100.", "PBEsol relaxation of a clean slab, 2 runs (72 atoms): 13 to 61 s each on 16 vCPUs (AMD EPYC).", "PBEsol single point of a clean slab, with the search for lower states, in the DFT code (72 atoms): 36 s on 16 vCPUs (AMD EPYC).", "PBEsol states of a free atom in the DFT code (1 atoms): 11 s on 8 vCPUs (AMD EPYC).", "PBEsol points that settle a saddle, and its search for lower states, in the DFT code, 19 runs (73 atoms): 28 to 72 s each on one H100.", "PBEsol points that settle a minimum, and its search for lower states, in the DFT code, 6 runs (73 atoms): 25 to 129 s each on one H100.", "PBEsol single points that steer the search in the DFT code, 66 runs (73 atoms): 9 to 31 s each on one H100.", "HSE06+D3(BJ) single point of a clean slab, with the search for lower states, in the DFT code (72 atoms): 26 s on one H100.", "HSE06+D3(BJ) states of a free atom in the DFT code (1 atoms): 36 s on 8 vCPUs (AMD EPYC).", "HSE06+D3(BJ) single point of a clean slab, for its band edges, in the DFT code (72 atoms): 10 s on one H100.", "HSE06+D3(BJ) single points, with the search for lower states, in the DFT code (73 atoms): 57 s on one H100."]}